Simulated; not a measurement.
{"formula": "RbKThCl6", "space_group": "P-31c", "property": "spin–orbit splittings at the band edges", "method": {"name": "r²SCAN with spin–orbit coupling", "program": "dft", "known_error": "In our tests on 11 semiconductors with no atom heavier than tellurium, r²SCAN's split-off energies were typically 5% under the measured ones (in Carrier and Wei, arXiv:cond-mat/0403409), while its gaps are usually too narrow, and its spin splittings have had only one test against measurement (Sakano et al., arXiv:1205.3005)."}, "notes": ["The bands, and so the gap, were made self-consistent with spin–orbit coupling, with no atom moved.", "The crystal has an inversion, which with time reversal keeps every level twofold, so no band's spins are split.", "Coordinates of k are in the reciprocal axes of the conventional cell.", "The remaining notes are on the crystal's structure and ground state.", "The gap of a halide in r²SCAN+rVV10 is typically 25 to 35% too narrow, by our tests."], "structure": {"cell": {"a": 7.755, "c": 12.372}, "sites": [["Rb", "2b", 0, 0, 0], ["K", "2c", "1/3", "2/3", 0.25], ["Th", "2d", "2/3", "1/3", 0.25], ["Cl", "12i", 0.0406, 0.3852, 0.6279]], "relaxed_in": "r²SCAN+rVV10", "starting_structure": "a calculated one from the Alexandria database"}, "values": {"r²SCAN_gap_without_the_coupling_eV": 5.3, "r²SCAN_gap_with_the_coupling_eV": 5.22, "valence_top_at": "near k = (0.67, −0.33, 0.33)", "conduction_bottom_at": "M", "valence_spin_splitting_meV": 0, "valence_spin_splitting_coefficient_α_eV_Å": 0, "conduction_spin_splitting_meV": 0, "conduction_spin_splitting_coefficient_α_eV_Å": 0}, "ground_state": {"method": "r²SCAN+rVV10", "program": "dft", "energy_above_hull_meV_per_atom": 71, "magnetic_order": "none"}, "notes_on_the_results": {"notes": ["Without the coupling, neither edge is a threefold level that lies clear of the other bands, so no split-off energy is given."]}, "run_times": {"this_property": ["r²SCAN single point, 2 runs (18 atoms): 9 s (18 k-points) and 11 s (75 k-points) on 4 vCPUs (AMD EPYC).", "r²SCAN single point with band energies, 2 runs (18 atoms, 18 k-points): 11 s (bands at 34 k-points) and 24 s (bands at 24 k-points) on 16 vCPUs.", "r²SCAN+SOC single point with band energies (18 atoms, 18 k-points, with a search for the band edges over many further k-points): 24 s on 16 vCPUs (Intel Xeon).", "Together these used 17 vCPU-minutes."]}}